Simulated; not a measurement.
{"formula": "K2(AsF6)F2", "space_group": "C2/m", "property": "Bader charges", "method": {"name": "r²SCAN, with Bader's analysis of the density", "program": "our DFT code", "known_error": "In our tests on over 100 crystals, our DFT code's and VASP's mean charges of an element differed by 0.01 e in the median, and by about 0.3 e at most, in perchlorates, where our DFT code's match a calculation with all the electrons."}, "notes": ["Sites are numbered by element in the order of the structure's list, and are given only where an element's atoms differ by 0.05 e or more.", "A Bader charge is not an oxidation state: in a salt it's usually smaller, and in an alloy it also counts how the atoms share the space.", "Our own script averages the atoms' charges, and gives any maximum of the density on a bond between two like atoms of a non-metal or metalloid to those atoms.", "The remaining notes are on the crystal's structure and ground state.", "Where the moments lie on non-metals, the gap in r²SCAN can be far narrower than a hybrid functional's.", "r²SCAN can choose the wrong magnetic order, or give one to a crystal that really has none."], "caution": "The crystal's structure or ground state is in some doubt; see the notes after the results.", "values": {"mean_charges_e": {"K": 0.92, "As": 3.28, "F": -0.64}, "charges_of_unlike_sites_e": {"F1": -0.69, "F2": -0.45, "F3": -0.71}, "mean_basin_volumes_Å3": {"K": 19.4, "As": 5.0, "F": 16.2}}, "structure": {"cell": {"a": 10.718, "b": 7.785, "c": 4.886, "beta": 113.66}, "sites": [["K", "4i", 0.3275, 0, 0.6989], ["As", "2a", 0, 0, 0], ["F", "4i", 0.1014, 0, 0.8006], ["F", "4i", 0.4277, 0, 0.2954], ["F", "8j", 0.1041, 0.1579, 0.2355]], "relaxed_in": "r²SCAN", "starting_structure": "a calculated one from the Alexandria database"}, "ground_state": {"method": "r²SCAN", "program": "our DFT code", "energy_above_hull_meV_per_atom": 36, "magnetic_order": "ferromagnetic", "kind_of_order_is_decided_in_this_method": false}, "notes_on_the_results": {"notes": ["The basins leave out 7% of the cell, where the density is under 0.001 electrons per bohr³.", "The remaining notes are on the crystal's structure and ground state.", "The magnetic order is undecided, since the lowest states are too close to rank with confidence."]}, "run_times": {"this_property": ["Our DFT code, r²SCAN single point with Bader charges (11 atoms, 256 k-points, spin-polarised): 20 s on 16 vCPUs (Intel Xeon)."]}}